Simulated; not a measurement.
{"formula": "Mg2NiZn", "space_group": "Imm2", "property": "relaxed structure and formation energy", "method": {"name": "r²SCAN", "program": "dft", "known_error": "On alloys and other crystals with few anions or none in our tests, it missed measured formation enthalpies by 0.05 eV per atom and volumes by 1.5% on average. Its competing phases and elements may have used any of our builds. Put on one zero, their energies agreed within 0.13 meV per atom in nine of ten, but about one magnetic run in fifty ended in another state."}, "notes": ["The hull is built from a list of measured and predicted phases of these elements, in the same method. Most of those were relaxed by a learned potential and then loosely by DFT, which in a few left the potential's cell as it was.", "In our tests the cohesive energies of 22 transition metals missed by 0.4 eV per atom on average, and a compound carries its elements' errors in proportion.", "The states at the Fermi level are averaged over about 0.1 eV.", "A label such as Mg1 counts that element's sites, in the structure's order.", "The formation energy is relative to hcp Mg, ferromagnetic fcc Ni and hcp Zn."], "structure": {"cell": {"a": 3.136, "b": 4.419, "c": 8.98}, "sites": [["Mg", "2a", 0, 0, 0], ["Mg", "2b", 0, 0.5, 0.2148], ["Ni", "2a", 0, 0, 0.4752], ["Zn", "2b", 0, 0.5, 0.7716]], "relaxed_in": "r²SCAN", "before_relaxation": {"source": "a calculated one from the Alexandria database", "space_group": "Cm", "cell": {"a": 10.199, "b": 3.076, "c": 4.502, "beta": 114.13}, "sites": [["Mg", "2a", 0, 0, 0], ["Mg", "2a", 0.2115, 0, 0.7003], ["Ni", "2a", 0.4774, 0, 0.4808], ["Zn", "2a", 0.7735, 0, 0.2614]]}}, "values": {"formation_energy_eV_per_atom": -0.117, "energy_above_hull_meV_per_atom": 76, "cohesive_energy_eV_per_atom": 2.5, "band_gap_eV": 0.0, "states_at_fermi_level_per_eV_per_atom": 0.37, "unenhanced_sommerfeld_coefficient_mJ_per_K2_per_mol_of_atoms": 0.87, "density_g_per_cm3": 4.61, "volume_Å3_per_atom": 15.56, "magnetic_order": "none", "dimensions_of_bonding": 3, "is_polar": true, "nearest_neighbours_Å": {"Ni–Zn": 2.41, "Mg–Ni": 2.66}, "neighbours": {"Mg1": "4 Ni at 2.72 Å, 4 Zn (2 at 2.90 and 2 at 3.01 Å) and 6 Mg (2 at 2.93, 2 at 3.00 and 2 at 3.14 Å)", "Mg2": "2 Ni at 2.66 Å, 4 Zn at 2.76 Å and 6 Mg (2 at 2.93, 2 at 3.00 and 2 at 3.14 Å)", "Ni": "2 Zn at 2.41 Å (81° apart) and 6 Mg (2 at 2.66 and 4 at 2.72 Å)", "Zn": "2 Ni at 2.41 Å (81° apart) and 8 Mg (4 at 2.76, 2 at 2.90 and 2 at 3.01 Å)"}, "shortest_distances_of_other_pairs_Å": {"Ni–Ni": 3.14, "Zn–Zn": 3.14}, "lowest_mixture_of_other_formulas": [{"formula": "MgNiZn", "space_group": "Imma", "share_of_atoms": 0.75, "formation_energy_eV_per_atom": -0.257, "structure_is_by_analogy": true}, {"formula": "Mg", "share_of_atoms": 0.25}], "energy_above_that_mixture_meV_per_atom": 76}, "notes_on_the_results": {"notes": ["DFT reaches this structure both by itself and after a learned potential has taken the relaxation's first steps. No distortion of lower symmetry was looked for, except any that an order of spins or orbitals brings, so the crystal may be unstable against one.", "The crystal's relaxation began in space group Cm with 4 atoms in the primitive cell, and ended within 0.03 Å of the higher symmetry of space group Imm2.", "Another structure of this formula, one built by analogy in space group Fm-3m, lies 35 meV per atom above the crystal.", "No lower state came from starting with parallel or opposed spins. The first, coarse run had moments, which died in the relaxation."]}, "run_times": {"relaxation_and_ground_state": ["The learned potential PET-OMat, first guess at the structure, which DFT may not use (4 atoms): 8 s on 4 vCPUs (Intel Xeon).", "r²SCAN single point, 10 runs: from 7 s (4 atoms, 480 k-points, light settings) to 21 s (8 atoms, 288 k-points, spin-polarised, light settings) on 4 vCPUs (AMD EPYC), summing to 1.9 min.", "r²SCAN single point, 2 runs (8 atoms, spin-polarised, light settings): 6 s (240 k-points) and 8 s (256 k-points) on 16 vCPUs (AMD EPYC).", "r²SCAN relaxation, 3 runs (4 atoms): from 15 s to 20 s (both of those: 648 k-points, spin-polarised, 7 steps) on 16 vCPUs (AMD EPYC), summing to 54 s.", "r²SCAN relaxation (4 atoms, 243 k-points, 8 steps): 16 s on 4 vCPUs (AMD EPYC).", "r²SCAN single point with band energies (4 atoms, 800 k-points, bands at 914 k-points): 11 s on 16 vCPUs (AMD EPYC).", "Together these used 30 vCPU-minutes."]}}